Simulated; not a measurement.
{"formula": "Zr0.5Ta1.5Si", "space_group": "I4/mcm", "property": "random alloy", "of": {"alloy": "(Zr1-xTax)2Si", "x": 0.75}, "method": {"name": "r²SCAN on a special quasirandom cell of 60 atoms, at 0 K and without the entropy of mixing", "program": "The DFT code, and icet 4.0 for the arrangement", "known_error": "We have no test on such alloys, and in our tests on eight alloys of two metals, the mixing energy missed the measured or fitted one by 17 meV per atom on average, and by 48 in Cu–Au."}, "notes": ["The formation energy is relative to ω-Zr (lower in r²SCAN than its usual form), bcc Ta and diamond Si."], "structure": {"cell": {"a": 6.263, "c": 5.118}, "sites": [[{"Zr": 0.25, "Ta": 0.75}, "8h", 0.1618, 0.6618, 0], ["Si", "4a", 0, 0, 0.25]], "relaxed_in": "r²SCAN", "starting_structure": "one between the relaxed Zr2Si and Ta2Si, both begun in the structure of Zr2Si, which is a measured one from the Crystallography Open Database"}, "values": {"mixing_energy_meV_per_atom": 27.8, "interaction_parameter_eV_per_shared_site": 0.222, "formation_energy_eV_per_atom": -0.637, "density_g_per_cm3": 11.42, "volume_Å3_per_atom": 16.73, "volume_above_vegards_law_percent": -0.5}, "ground_state": {"method": "r²SCAN", "program": "dft", "energy_above_hull_meV_per_atom": 59}, "notes_on_the_results": {"notes": ["Among measured and predicted phases the hull is of Ta2Si (I4/mcm) and ZrTaSi (Pnma), and lies 31 meV per atom below the end members in this structure, from which the mixing energy is taken.", "The mixing energy takes the end members on the cell's own k-points, and would be 28.0 meV per atom with them on their usual meshes. In our tests on small cells of metals, the k-points left errors of up to 4 meV per atom in the mixing energy.", "Neither end member was found to have moments, and the cell was calculated without spin. Another cell, which was started with parallel spins on Ta, gave a mixing energy of 27.8 meV per atom, at x = 0.75.", "The structure is the supercell's average, in Zr2Si's symmetry, and the atoms lie up to 0.10 Å from its sites. A learned potential took the relaxation's first steps, and DFT finished it."]}, "run_times": {"this_property": ["r²SCAN single point, 6 runs (6 atoms): from 5 s (96 k-points, spin-polarised) to 32 s (1,000 k-points) on 4 vCPUs, summing to 1.8 min.", "r²SCAN relaxation (6 atoms, 7×7×7 k-mesh, 5 steps): 6 s on 4 vCPUs (AMD EPYC).", "r²SCAN relaxation (6 atoms, 768 k-points, 4 steps): 5 s on 16 vCPUs (AMD EPYC).", "r²SCAN single point with band energies (6 atoms, 360 k-points, bands at 216 k-points): 8 s on 4 vCPUs (Intel Xeon).", "The learned potential PET-MAD, first guess at the structure, which DFT may not use (6 atoms): 14 s on 4 vCPUs (AMD EPYC).", "r²SCAN single point, 5 runs (6 atoms): from 4 s (7×7×7 k-mesh, light settings) to 11 s (10×10×10 k-mesh) on 4 vCPUs (AMD EPYC), summing to 36 s.", "r²SCAN single point, 3 runs: from 16 s (6 atoms, 1,000 k-points) to 2.6 min (60 atoms, 100 k-points) on 16 vCPUs (AMD EPYC), summing to 5.4 min.", "r²SCAN relaxation (6 atoms, 360 k-points, 5 steps): 8 s on 4 vCPUs (AMD EPYC).", "r²SCAN relaxation, 3 runs (60 atoms, 48 k-points): from 2.9 min (6 steps) to 6.2 min (spin-polarised, 5 steps) on 16 vCPUs (AMD EPYC), summing to 15 min.", "r²SCAN single point with band energies (6 atoms, 8×8×8 k-mesh, bands at 216 k-points): 15 s on 4 vCPUs (AMD EPYC).", "The learned potential PET-OMat, relaxations of the shaken end members, with the choice of their supercell (60 atoms): 26 s on 4 vCPUs (AMD EPYC).", "icet and the learned potential PET-OMat, search for a special quasirandom structure, and its relaxation to start DFT from (60 atoms): 28 s on 4 vCPUs (AMD EPYC).", "Together these used 5.8 vCPU-hours.", "Its runs, timed or not, include those on its pure end members."]}}